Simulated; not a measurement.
{"material": "amorphous Hf₀.₉Sc₀.₁O₁.₉₅ on monolayer MoS₂", "family": "amorphous insulators on monolayer channels", "design": {"channel": "MoS2", "host": "Hf", "guest": "Sc", "share": 0.1, "nitrogen": 0}, "what": "one periodic stack of amorphous Hf₀.₉Sc₀.₁O₁.₉₅ and monolayer MoS₂, with two interfaces", "formula": "Hf34Mo12Sc4H8O78S24", "method": "A stack is periodic, with one perfect trigonal prismatic sheet of 12 formula units between the two faces of a film of the insulator. The film was melted and quenched alone by the learned potential PET-MAD, with every mass set to 25 u, and four hydrogens on each face, which extra anions balance (two H₂O in an oxide). Restraints kept it within 21 Å, the anions apart, and each hydrogen on an anion near its face. That potential, with D3's dispersion, laid the sheet on the film and set the stack's height. Then r²SCAN+rVV10 relaxed its atoms for up to about eight steps at Γ, and r²SCAN at one other k-point lined up the sheet and the film's middle by the potentials at their atoms. The insulator's edges are medians over 6 cells of the glass alone, which PET-MAD quenched and r²SCAN relaxed. They are from PBE0 with 1/ε∞ of exact exchange, in one snapshot of PET-MAD's zero-point and 300 K vibrations. The sheet is cut from the 2H crystal, as r²SCAN+rVV10 relaxes that. Its edges are the free sheet's in HSE06, each moved as spin–orbit coupling moves r²SCAN's. The code is our DFT code, but for the crystal, the spin–orbit shifts and the glass's ε∞, which are VASP's.", "check_against_measurements": {"summary": "This method failed its check, against 20 barriers for holes by photoemission on MoS₂ and WS₂ of one or more layers. A change of insulator was 1.31 eV off (root mean square), where 0.5 was allowed and predicting no change gives 1.28. The values were 1.0 eV off, and the worst, one each of TiO₂ and ZnO, 2.5 eV. Three changes of channel on silica were 0.95 eV off, against 0.57. Six conduction edges by internal photoemission were from 0.4 eV too low to 1.4 eV too high. These figures are from before hydrogen was tethered to the anions in the melt. The channel's gap, which the barrier for electrons subtracts, is unchecked, as are the density, the permittivity and the bonds.", "properties": {}}, "caveats": ["The barriers rest on the dipoles of the film's faces, which the potential and the assumed amount of hydrogen set, and the standard errors leave that out. The potential feels no long-range field, and nothing keeps a film unpolarised. So a stack's barriers are for the film's middle, between faces whose own can differ by 2 eV. An insulator that is grown on a sheet may meet it quite differently, and its screening of the sheet's gap isn't included.", "A stack has a gap if r²SCAN gives it over 0.3 eV at its one k-point. The others are averaged in, and the mean is unsound if they are the majority.", "By our own rule, a cell is partly crystallised if its cations' strongest Bragg peak is over half a perfect crystal's. Glassy ones have 0.15 to 0.4 of it, and some lie between.", "The hybrid's gaps of these glasses can miss those of real films by about 2 eV either way. Silica's is 9.9 eV against a measured 8.9 (Afanas'ev and Stesmans, 2000).", "The quick quench leaves defects in some films, such as molecules of water, or silicon with under four anions."], "against_photoemission": "This very pair wasn't compared. In the check's HfO₂ on multilayer MoS₂, the barrier for holes is 0.19 eV above the median of 2 series of measurements (whose values span 0.2 eV). This design may miss by another amount.", "this_stack": {"electron_barrier_ev": 3.097, "hole_barrier_ev": 0.874, "r2scan_gap_at_one_k_point_ev": 1.543}, "mean_of_all_stacks": {"electron_barrier_ev": 2.398, "hole_barrier_ev": 1.575, "percent_with_a_gap": 100.0}, "partly_crystallised": false, "strongest_bragg_peak_of_the_cations": 0.277, "closest_pair_across_without_hydrogen": {"atoms": "S–O", "angstrom": 2.95}, "hydrogens_on_no_anion": 0, "oxygens_with_two_or_more_hydrogens": 0, "quench_ps": 14.1, "structure_from_learned_potential": {"lattice_angstrom": [[11.0, 0.0, 0.0], [-5.5, 9.526, 0.0], [0.0, 0.0, 25.089]], "sites_fractional": [["Mo", 0.2, 0.6945, 0.0562], ["S", 0.867, 0.3629, 0.9956], ["S", 0.8655, 0.361, 0.1189], ["Mo", 0.3661, 0.0288, 0.0568], ["S", 0.032, 0.6953, 0.9958], ["S", 0.0339, 0.6943, 0.1184], ["Mo", 0.1988, 0.1951, 0.0568], ["S", 0.8633, 0.8606, 0.9968], ["S", 0.8652, 0.8622, 0.1196], ["Mo", 0.366, 0.5275, 0.0565], ["S", 0.0318, 0.1942, 0.9947], ["S", 0.0322, 0.1949, 0.1188], ["Mo", 0.5332, 0.8615, 0.0564], ["S", 0.1985, 0.5257, 0.9944], ["S", 0.1989, 0.528, 0.1184], ["Mo", 0.5317, 0.3611, 0.0567], ["S", 0.1987, 0.0285, 0.9953], ["S", 0.1996, 0.029, 0.1189], ["Mo", 0.6977, 0.6939, 0.058], ["S", 0.3655, 0.3609, 0.9945], ["S", 0.3654, 0.3614, 0.1187], ["Mo", 0.8652, 0.0287, 0.0569], ["S", 0.534, 0.6948, 0.9953], ["S", 0.5311, 0.695, 0.1191], ["Mo", 0.6986, 0.1952, 0.0564], ["S", 0.3678, 0.8633, 0.9954], ["S", 0.3659, 0.8615, 0.1182], ["Mo", 0.865, 0.5278, 0.0574], ["S", 0.5318, 0.1952, 0.9946], ["S", 0.5321, 0.1951, 0.1187], ["Mo", 0.0321, 0.8615, 0.0576], ["S", 0.6986, 0.5285, 0.9953], ["S", 0.698, 0.5271, 0.1194], ["Mo", 0.0321, 0.3605, 0.0569], ["S", 0.6994, 0.0297, 0.9937], ["S", 0.6983, 0.0284, 0.1185], ["Hf", 0.5326, 0.1778, 0.4754], ["Sc", 0.6803, 0.9583, 0.5169], ["O", 0.0003, 0.9618, 0.4166], ["O", 0.7582, 0.4476, 0.7832], ["O", 0.7074, 0.1731, 0.7889], ["Hf", 0.6607, 0.4752, 0.638], ["O", 0.6879, 0.6056, 0.4306], ["O", 0.0318, 0.4184, 0.5052], ["Hf", 0.4034, 0.6499, 0.5504], ["Hf", 0.973, 0.9789, 0.4967], ["Sc", 0.9086, 0.4787, 0.5481], ["O", 0.0058, 0.553, 0.6154], ["Hf", 0.8128, 0.9291, 0.3802], ["Hf", 0.6729, 0.197, 0.6005], ["O", 0.6972, 0.2475, 0.3083], ["O", 0.1469, 0.1754, 0.5216], ["O", 0.5206, 0.4772, 0.5856], ["O", 0.5986, 0.0565, 0.4199], ["O", 0.3406, 0.6497, 0.7859], ["Hf", 0.2347, 0.5461, 0.8534], ["O", 0.5508, 0.2466, 0.6478], ["O", 0.76, 0.2657, 0.8854], ["Hf", 0.3537, 0.2912, 0.5513], ["Hf", 0.795, 0.816, 0.6128], ["O", 0.9866, 0.9668, 0.62], ["O", 0.7488, 0.8318, 0.7775], ["O", 0.0766, 0.2896, 0.6397], ["O", 0.3977, 0.1086, 0.5485], ["O", 0.0417, 0.355, 0.8544], ["O", 0.5668, 0.4264, 0.7188], ["Hf", 0.265, 0.8866, 0.5216], ["O", 0.5815, 0.8007, 0.3888], ["O", 0.6576, 0.1353, 0.5234], ["O", 0.2131, 0.8721, 0.8025], ["Hf", 0.9616, 0.3901, 0.6729], ["O", 0.7967, 0.6332, 0.5894], ["Sc", 0.2315, 0.7254, 0.7525], ["O", 0.9893, 0.6914, 0.3849], ["O", 0.0974, 0.8908, 0.4986], ["O", 0.3529, 0.0125, 0.4508], ["O", 0.7353, 0.929, 0.6671], ["O", 0.2718, 0.4312, 0.5522], ["Hf", 0.2666, 0.0613, 0.7722], ["O", 0.8825, 0.3012, 0.5943], ["O", 0.9018, 0.5425, 0.882], ["O", 0.6002, 0.8038, 0.5851], ["O", 0.7427, 0.178, 0.6854], ["Hf", 0.7078, 0.0788, 0.864], ["O", 0.8037, 0.8026, 0.3227], ["Hf", 0.4237, 0.849, 0.4171], ["O", 0.4322, 0.446, 0.3629], ["O", 0.2154, 0.7105, 0.8939], ["O", 0.2898, 0.1941, 0.6245], ["Hf", 0.5224, 0.8484, 0.6608], ["O", 0.5043, 0.349, 0.4936], ["Hf", 0.1541, 0.8843, 0.4011], ["O", 0.7812, 0.5263, 0.3244], ["O", 0.5181, 0.6144, 0.4952], ["O", 0.8486, 0.5548, 0.4875], ["O", 0.7968, 0.428, 0.6819], ["Hf", 0.0757, 0.2421, 0.7917], ["Hf", 0.0618, 0.7315, 0.8542], ["O", 0.8452, 0.1062, 0.3525], ["O", 0.3251, 0.8435, 0.6875], ["O", 0.8692, 0.0847, 0.8205], ["O", 0.1987, 0.7484, 0.4537], ["O", 0.4283, 0.6445, 0.8794], ["O", 0.8878, 0.0842, 0.5458], ["Hf", 0.05, 0.2829, 0.556], ["O", 0.4626, 0.8437, 0.5015], ["O", 0.7962, 0.9709, 0.4569], ["O", 0.2394, 0.2537, 0.7369], ["Hf", 0.738, 0.6234, 0.7573], ["O", 0.6552, 0.3136, 0.4165], ["O", 0.7328, 0.878, 0.8816], ["O", 0.1824, 0.001, 0.6996], ["O", 0.2684, 0.3905, 0.8232], ["O", 0.2126, 0.8796, 0.6019], ["O", 0.5592, 0.8807, 0.7421], ["O", 0.5694, 0.5836, 0.8003], ["O", 0.5136, 0.9976, 0.6199], ["O", 0.4387, 0.0999, 0.727], ["O", 0.1238, 0.5769, 0.6998], ["O", 0.5255, 0.9249, 0.8489], ["Hf", 0.1996, 0.6995, 0.6296], ["O", 0.1086, 0.9146, 0.3274], ["Hf", 0.4168, 0.3868, 0.7778], ["Hf", 0.8811, 0.3861, 0.8245], ["O", 0.9699, 0.091, 0.7281], ["Hf", 0.768, 0.0425, 0.7361], ["O", 0.2379, 0.6876, 0.5508], ["O", 0.1023, 0.0691, 0.8163], ["O", 0.9195, 0.7454, 0.8019], ["O", 0.9693, 0.3281, 0.7527], ["O", 0.9639, 0.7216, 0.2309], ["O", 0.427, 0.2341, 0.8087], ["O", 0.9254, 0.4104, 0.4004], ["O", 0.368, 0.6617, 0.6327], ["Hf", 0.6774, 0.5708, 0.5167], ["Hf", 0.6375, 0.2692, 0.7311], ["Hf", 0.759, 0.215, 0.3781], ["O", 0.7379, 0.6735, 0.6806], ["O", 0.7005, 0.3804, 0.5686], ["Hf", 0.3547, 0.0495, 0.6473], ["Hf", 0.5009, 0.601, 0.4128], ["O", 0.3084, 0.8638, 0.3635], ["O", 0.0004, 0.8598, 0.8943], ["Hf", 0.1061, 0.1269, 0.6668], ["Hf", 0.5396, 0.7629, 0.8167], ["Hf", 0.9057, 0.9141, 0.8314], ["O", 0.8001, 0.8035, 0.5288], ["Sc", 0.1163, 0.5431, 0.439], ["O", 0.0767, 0.5862, 0.8093], ["O", 0.3201, 0.6101, 0.4224], ["Hf", 0.8065, 0.5192, 0.4076], ["Hf", 0.9383, 0.744, 0.3072], ["H", 0.0504, 0.7866, 0.2139], ["H", 0.4695, 0.3937, 0.3459], ["H", 0.7472, 0.4377, 0.3056], ["H", 0.707, 0.2031, 0.277], ["H", 0.7002, 0.8244, 0.9143], ["H", 0.2985, 0.7779, 0.9129], ["H", 0.8314, 0.5122, 0.9094], ["H", 0.0471, 0.9195, 0.9247]]}, "structure_after_r2scan": {"lattice_angstrom": [[11.0, 0.0, 0.0], [-5.5, 9.526, 0.0], [0.0, 0.0, 25.089]], "sites_fractional": [["Mo", 0.2251, 0.7137, 0.0578], ["S", 0.8915, 0.3815, 0.997], ["S", 0.8908, 0.3803, 0.1215], ["Mo", 0.3911, 0.0475, 0.0585], ["S", 0.0567, 0.714, 0.9972], ["S", 0.0603, 0.7139, 0.1204], ["Mo", 0.224, 0.2142, 0.0588], ["S", 0.8891, 0.8807, 0.9987], ["S", 0.8912, 0.8814, 0.1223], ["Mo", 0.391, 0.5469, 0.0584], ["S", 0.0569, 0.2135, 0.9965], ["S", 0.058, 0.2145, 0.1213], ["Mo", 0.558, 0.8809, 0.0586], ["S", 0.2236, 0.545, 0.9959], ["S", 0.2247, 0.5477, 0.1206], ["Mo", 0.5572, 0.3805, 0.0588], ["S", 0.2233, 0.047, 0.9965], ["S", 0.2251, 0.048, 0.1212], ["Mo", 0.724, 0.7138, 0.0602], ["S", 0.3908, 0.3803, 0.9962], ["S", 0.3907, 0.3808, 0.1209], ["Mo", 0.8907, 0.0481, 0.0594], ["S", 0.5592, 0.714, 0.997], ["S", 0.5562, 0.7139, 0.1214], ["Mo", 0.7241, 0.2149, 0.0586], ["S", 0.3923, 0.8815, 0.9963], ["S", 0.3908, 0.8804, 0.1205], ["Mo", 0.891, 0.5471, 0.0595], ["S", 0.5575, 0.2147, 0.9962], ["S", 0.5571, 0.2138, 0.121], ["Mo", 0.0574, 0.8808, 0.0595], ["S", 0.7246, 0.5481, 0.9972], ["S", 0.724, 0.5462, 0.1219], ["Mo", 0.0573, 0.3804, 0.0589], ["S", 0.7244, 0.0487, 0.9959], ["S", 0.7234, 0.048, 0.121], ["Hf", 0.5229, 0.1692, 0.4746], ["Sc", 0.6726, 0.9508, 0.5165], ["O", 0.9915, 0.9522, 0.4158], ["O", 0.7537, 0.4433, 0.7827], ["O", 0.7018, 0.169, 0.7888], ["Hf", 0.6524, 0.4699, 0.6375], ["O", 0.6802, 0.6019, 0.4302], ["O", 0.0226, 0.412, 0.5045], ["Hf", 0.3926, 0.6436, 0.5494], ["Hf", 0.9649, 0.9733, 0.4959], ["Sc", 0.9011, 0.4735, 0.5474], ["O", 0.998, 0.5476, 0.6152], ["Hf", 0.8037, 0.9215, 0.38], ["Hf", 0.6664, 0.1928, 0.5996], ["O", 0.6885, 0.2396, 0.3083], ["O", 0.1379, 0.1701, 0.5201], ["O", 0.5112, 0.4677, 0.5851], ["O", 0.588, 0.0492, 0.4199], ["O", 0.3351, 0.6482, 0.7858], ["Hf", 0.2291, 0.5419, 0.8525], ["O", 0.544, 0.2413, 0.6476], ["O", 0.7563, 0.2615, 0.8863], ["Hf", 0.3448, 0.2842, 0.5502], ["Hf", 0.7878, 0.8115, 0.6119], ["O", 0.9797, 0.9606, 0.62], ["O", 0.7445, 0.8265, 0.7774], ["O", 0.069, 0.2836, 0.639], ["O", 0.3902, 0.1032, 0.5468], ["O", 0.0362, 0.3503, 0.8547], ["O", 0.5615, 0.4221, 0.7187], ["Hf", 0.2541, 0.881, 0.5207], ["O", 0.5732, 0.7935, 0.389], ["O", 0.6488, 0.1283, 0.5232], ["O", 0.2069, 0.868, 0.8018], ["Hf", 0.955, 0.3855, 0.6719], ["O", 0.7873, 0.6271, 0.5887], ["Sc", 0.2244, 0.7215, 0.7513], ["O", 0.9787, 0.6827, 0.3833], ["O", 0.0843, 0.8822, 0.5013], ["O", 0.3408, 0.0057, 0.4494], ["O", 0.7288, 0.9256, 0.6659], ["O", 0.263, 0.425, 0.5513], ["Hf", 0.26, 0.0583, 0.7719], ["O", 0.8756, 0.2965, 0.5935], ["O", 0.9026, 0.5395, 0.8833], ["O", 0.5905, 0.7966, 0.585], ["O", 0.7368, 0.1739, 0.685], ["Hf", 0.7015, 0.076, 0.8616], ["O", 0.7938, 0.7964, 0.3214], ["Hf", 0.4149, 0.8417, 0.4169], ["O", 0.4273, 0.4447, 0.361], ["O", 0.2173, 0.715, 0.8941], ["O", 0.2824, 0.1871, 0.6237], ["Hf", 0.5148, 0.8422, 0.6596], ["O", 0.4948, 0.3429, 0.4926], ["Hf", 0.146, 0.876, 0.3977], ["O", 0.7668, 0.5162, 0.3243], ["O", 0.5103, 0.6092, 0.4954], ["O", 0.8383, 0.5469, 0.487], ["O", 0.7898, 0.4227, 0.6808], ["Hf", 0.0689, 0.2373, 0.7909], ["Hf", 0.0594, 0.7292, 0.8537], ["O", 0.8345, 0.0976, 0.3519], ["O", 0.3203, 0.8393, 0.6871], ["O", 0.863, 0.0796, 0.8195], ["O", 0.1897, 0.743, 0.4526], ["O", 0.4227, 0.6387, 0.879], ["O", 0.8783, 0.0766, 0.5465], ["Hf", 0.0417, 0.277, 0.5552], ["O", 0.4531, 0.8374, 0.501], ["O", 0.7895, 0.9677, 0.4562], ["O", 0.2332, 0.2464, 0.7361], ["Hf", 0.7325, 0.6199, 0.757], ["O", 0.6469, 0.3064, 0.4164], ["O", 0.733, 0.8807, 0.8833], ["O", 0.175, 0.9949, 0.6997], ["O", 0.2617, 0.3894, 0.8205], ["O", 0.2086, 0.8765, 0.6018], ["O", 0.5545, 0.875, 0.7418], ["O", 0.5624, 0.5791, 0.7993], ["O", 0.5078, 0.9935, 0.62], ["O", 0.4326, 0.0971, 0.7273], ["O", 0.1168, 0.5724, 0.6995], ["O", 0.5185, 0.9174, 0.8503], ["Hf", 0.1914, 0.695, 0.6286], ["O", 0.0979, 0.9028, 0.3244], ["Hf", 0.4101, 0.382, 0.7763], ["Hf", 0.8765, 0.3832, 0.8243], ["O", 0.9642, 0.0872, 0.7272], ["Hf", 0.7627, 0.0372, 0.7344], ["O", 0.2263, 0.6808, 0.5499], ["O", 0.0952, 0.0652, 0.816], ["O", 0.912, 0.7389, 0.8034], ["O", 0.9624, 0.324, 0.7526], ["O", 0.9468, 0.7065, 0.2294], ["O", 0.4175, 0.2314, 0.8099], ["O", 0.916, 0.4029, 0.3998], ["O", 0.3583, 0.6557, 0.6316], ["Hf", 0.6682, 0.5641, 0.5165], ["Hf", 0.6326, 0.2645, 0.7302], ["Hf", 0.7505, 0.2076, 0.3781], ["O", 0.7321, 0.6694, 0.6804], ["O", 0.693, 0.3752, 0.5682], ["Hf", 0.3487, 0.0447, 0.6476], ["Hf", 0.4919, 0.5947, 0.413], ["O", 0.3009, 0.8542, 0.3619], ["O", 0.0012, 0.8597, 0.8946], ["Hf", 0.1, 0.1214, 0.6658], ["Hf", 0.5332, 0.757, 0.8157], ["Hf", 0.8997, 0.9096, 0.8318], ["O", 0.7905, 0.799, 0.5285], ["Sc", 0.1065, 0.5373, 0.4386], ["O", 0.0718, 0.582, 0.8094], ["O", 0.3104, 0.6018, 0.4236], ["Hf", 0.7954, 0.5118, 0.4073], ["Hf", 0.924, 0.733, 0.3065], ["H", 0.0398, 0.7589, 0.2149], ["H", 0.4522, 0.3787, 0.3476], ["H", 0.7313, 0.4275, 0.3054], ["H", 0.6944, 0.1924, 0.277], ["H", 0.6947, 0.823, 0.9148], ["H", 0.3134, 0.7889, 0.8999], ["H", 0.8273, 0.5061, 0.9089], ["H", 0.0576, 0.9284, 0.9212]]}, "definitions": "The barrier for holes is the channel's valence edge less the insulator's, and that for electrons is the insulator's conduction edge less the channel's. By our own rule, the glass's valence edge passes over one filled level for every 20 anions, which in oxides usually puts it 0.2 to 0.7 eV under the highest, and with nitrogen can put it further. Its conduction edge passes over up to as many empty levels that are spread over fewer than ten atoms.", "run_times": ["r²SCAN and HSE06 on the channel in our DFT code, 2 runs (3 to 12 atoms): 8 to 30 s each on 16 vCPUs (AMD EPYC, Intel Xeon).", "melt, quench and vibrations of the glass with PET-MAD, 6 runs (106 atoms): 2,211 to 2,326 s each on 4 vCPUs (AMD EPYC).", "r²SCAN relaxation of the glass in our DFT code, 6 runs (106 atoms): 157 to 809 s each on 16 vCPUs (AMD EPYC, Intel Xeon).", "levels of the glass in our DFT code, once with HSE06 and twice with dielectric-dependent PBE0, 6 runs (106 atoms): 526 to 819 s each on 16 vCPUs (AMD EPYC, Intel Xeon).", "melt and quench of the film with PET-MAD, 16 runs (124 atoms): 1,875 to 2,293 s each on 4 vCPUs (AMD EPYC).", "relaxation of the sheet on the film with PET-MAD and D3, 16 runs (160 atoms): 448 to 923 s each on 4 vCPUs (AMD EPYC).", "r²SCAN+rVV10 relaxation of the stack in our DFT code, 16 runs (160 atoms): 98 to 421 s each on 16 vCPUs (AMD EPYC, Intel Xeon)."]}